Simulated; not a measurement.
{"formula": "SiC", "space_group": "P6_3mc", "property": "point defect", "of": {"defect": "Sr on Si's site", "site": ["Si", "2a", 0, 0, 0]}, "method": {"name": "r²SCAN supercell at one k-point, searched from several starting structures in PBEsol, corrected for its size, and set against HSE06's band edges, with the energies of the states that are stable or nearly so from a larger supercell of 184 atoms", "program": "VASP 6.6.1, with our DFT code for the band edges and the permittivity, and pydefect 0.10.1 for the correction", "known_error": "This sort of defect wasn't checked systematically, but donors' levels deeper than 0.1 eV were 0.4 eV from measured ones on average, and anion vacancies' 0.6 eV; formation energies were 0.5 eV off for Schottky and Frenkel pairs, nearly all in halides, and a like calculation of neutral oxygen vacancies was 0.8 eV off; those tests had no larger supercell."}, "notes": ["Each charge's spin was chosen at a k-point that splits degenerate levels, and in PBEsol unless another came close there, so a higher one may be the true one. Only the nearest neighbours are listed, so longer bonds may be left out. An element's sites are numbered in the order in which the structure lists them. HSE06 often makes so wide a gap too narrow, by a few tenths of an eV or, in the widest, by over 2 eV, so levels may lie further from one edge or both than is given, and one just inside the true gap may be missed. The edges' error also passes into the formation energies of charged states, and of those with a shallow or localised carrier.", "The remaining notes are on the crystal's structure and ground state.", "A crystal with this formula and space group has been made, but this one began from another, predicted structure, and needn't have the same arrangement of atoms.", "The gap in r²SCAN is typically 20 to 30% too narrow, by our tests."], "caution": "Some of these results are doubtful; see the notes after them.", "structure": {"cell": {"a": 3.078, "c": 10.076}, "sites": [["Si", "2a", 0, 0, 0], ["Si", "2b", "1/3", "2/3", 0.2501], ["C", "2a", 0, 0, 0.1874], ["C", "2b", "1/3", "2/3", 0.4381]], "relaxed_in": "r²SCAN", "starting_structure": "a calculated one from the Alexandria database"}, "values": {"host_band_gap_eV": 3.14, "stable_charges": [2, 1, 0, -1, -2], "further_charges_may_be_stable": true, "transition_levels": [{"charges": "+2/+1", "above_valence_band_eV": null, "below_conduction_band_eV": null}, {"charges": "+1/0", "above_valence_band_eV": 1.0, "below_conduction_band_eV": 2.14}, {"charges": "0/-1", "above_valence_band_eV": 1.45, "below_conduction_band_eV": 1.69}, {"charges": "-1/-2", "above_valence_band_eV": 1.94, "below_conduction_band_eV": 1.2}], "formation_energy_with_fermi_level_at_valence_band_top_eV": {"+2": null, "+1": 6.38, "0": 7.39, "-1": 8.84, "-2": 10.78}, "formation_energy_with_fermi_level_in_mid_gap_eV": 7.27, "growth_for_these_energies": {"favours_the_defect": "most", "chemical_potentials_from_elements_at_0_K_eV": {"Sr": -0.51, "Si": -0.59}, "in_equilibrium_with": ["solid SrC₆ from the Materials Project", "solid SrSi from the Materials Project"]}, "unpaired_electrons": {"+2": 4, "+1": 3, "0": 2, "-1": 1, "-2": 0}, "capture_of_a_carrier": {"charge_before": 0, "captures": "electron", "zero_phonon_line_eV": 1.69, "relaxation_energy_eV": 0.32, "mean_phonon_energy_meV": 74, "huang_rhys_factor": 4.3, "classical_barrier_to_nonradiative_capture_eV": 1.46, "emission_peak_if_radiative_eV": 1.37, "emission_width_at_300_K_eV": 0.39}}, "ground_state": {"method": "r²SCAN", "program": "our DFT code", "energy_above_hull_meV_per_atom": 0, "magnetic_order": "none"}, "notes_on_the_results": {"notes": ["Charges from +2 to −2 were calculated, in a supercell of 96 atoms whose images lie 10.1 Å apart. There, at one mean-value k-point, away from Γ, VASP relaxed 51 defect structures with PBEsol, and then, with r²SCAN, the best at each charge that the defect held. A relaxation stops, often at its first step in the second functional, once it is predicted to gain under 4 meV more in the first or 8 meV in the second, and that gain is counted. One that runs out of steps may have up to 50 meV left. The size correction (after Kumagai and Oba) uses a static permittivity of 9.8 to 10.4 by axis. Each of two sites of Si had its own search through the charges. The numbers here are for the site Si1, on which the defect costs least in r²SCAN, to within 0.05 eV, at a charge of 0.", "Aligned by the mean electrostatic potential, HSE06's valence-band top lies 0.49 eV below r²SCAN's, and its conduction-band bottom 0.04 eV above r²SCAN's, whose gap is 2.61 eV with the supercell's settings. Unless it is said below, a deep level stays put while those edges move, so its depth changes by that edge's shift.", "With r²SCAN, VASP also relaxed the states that are stable or nearly so in a larger supercell, of 184 atoms whose images lie 13.0 Å apart, and corrected them likewise. That changed their energies by −0.11 eV at +2, −0.08 eV at +1, −0.09 eV at 0, −0.17 eV at −1, −0.11 eV at −1 with the hole trapped, −0.13 eV at −1 with the hole trapped in another way and −0.26 eV at −2. The results include those changes, while the structures, the relaxation that follows a capture and any other state's energy are the first cell's. Counting from the valence-band top, the first cell alone gave (+2/+1) at 0.46 eV; (+1/0) at 1.01 eV; (0/−1) at 1.54 eV; (−1/−2) at 2.02 eV. Not all of that is settled. A still larger cell might move the formation energy by up to as much again, either way.", "It isn't clear whether one of its orbitals shifts with a band edge from r²SCAN to HSE06, which leaves its level (+2/+1) unsettled.", "At a charge of −2, it has 4 C at 2.33 Å, where Si had 4 C at 1.88 Å. At a charge of −1, with one unpaired electron and 58% of the atoms' spin on two C, it has 4 C at 2.30 to 2.37 Å, where Si had 4 C at 1.88 Å. At a charge of 0, with two unpaired electrons and 70% of the atoms' spin on three C and one Sr, it has 4 C at 2.31 to 2.37 Å, where Si had 4 C at 1.88 Å. At a charge of +1, with three unpaired electrons and 69% of the atoms' spin on four C and one Sr, it has 4 C at 2.32 to 2.38 Å, where Si had 4 C at 1.88 Å. At a charge of +2, with four unpaired electrons and 68% of the atoms' spin on four C and one Sr, it has 4 C at 2.34 to 2.37 Å, where Si had 4 C at 1.88 Å.", "At a charge of 0 the defect can capture an electron from the conduction-band bottom, which frees 1.69 eV. The atoms then move, by 1.8 amu^½ Å in mass-weighted distance, and give 0.32 eV to phonons, so the emission peaks at 1.37 eV. Of that relaxation, 0.09 eV is the correction for the cell's size, mostly for the ions' polarisation beyond it. The motion and its forces are only those within the cell. By the forces that set off that motion, the phonons' mean energy is 74 meV, and so the Huang–Rhys factor is 4.3. That makes the band 0.36 eV wide at half its height in the cold, and 0.39 eV at 300 K. The two states' parabolas cross 1.5 eV up, which is the classical barrier to capture without light. Any error in HSE06's gap passes into these energies. Stiff modes rule the phonons' mean energy, so the Huang–Rhys factor is a lower bound. In our tests in GaN, this method's emission peaks were 0.15 to 0.9 eV too low.", "The levels on the other site are only for information, and are from r²SCAN's energies in the first supercell, counted from HSE06's valence-band top. On Si2 it costs 0.44 eV more in mid-gap, and has (+2/+1) at 0.62 eV; (+1/0) at 1.12 eV; (0/−1) at 1.58 eV; (−1/−2) at 2.30 eV.", "These numbers aren't settled, and are only for information. With the Fermi level at the valence-band top, the formation energy came out at 5.89 eV at a charge of +2. Counted from the valence-band top, the runs put the level (+2/+1) at 0.49 eV.", "The supercell's shape and volume were held, and the strain around this Sr reaches its images, so the formation energies may be too high or too low.", "The functionals r²SCAN, HSE06 and DD-RSH-CAM agree that this defect can turn positive (a donor level) or negative (an acceptor level), and that it is stable at a charge of +2, +1, 0, −1 and −2. A level counts here however deep it is, and needn't dope the crystal. Further charges may be stable in r²SCAN. Of the levels that can be compared, (0/−1) differs most: r²SCAN, HSE06 and DD-RSH-CAM put it 46%, 38% and 42% of the way up their gaps, and differ by 8% of the gap. Levels that aren't settled in r²SCAN are left out of this comparison, and the functionals may differ more on those. These results aren't independent: each hybrid starts from r²SCAN's structures and spins and tries no other charge, and r²SCAN takes HSE06's band edges.", "Across a series of dopants on Si's site in this crystal, r²SCAN, HSE06 and DD-RSH-CAM agree on the trend of the levels that all three give as values. Among 8 dopants, 39 pairs of those levels have the same charges and lie at least 5% of the gap apart in some functional, and all three put 39 of these pairs in the same order. That leaves out any level that one of them doesn't settle, on which they may agree less. On whether a dopant can turn positive, negative, both or neither anywhere in the gap, they agree for 6 of the 8 whose stable charges all three give."]}, "run_times": {"this_property": ["Our DFT code, r²SCAN single point (8 atoms, 192 k-points): 10 s on 4 vCPUs (Intel Xeon).", "Our DFT code, HSE06 single point with band energies (8 atoms, 192 k-points, bands at 2 k-points): 10 s on 16 vCPUs (Intel Xeon).", "Our DFT code, r²SCAN single point with band energies (8 atoms, 300 k-points, bands at 4 k-points): 7 s on 4 vCPUs (Intel Xeon).", "Our DFT code, r²SCAN DFPT Γ-point phonons, permittivity and Born charges with their ground state (8 atoms, 192 k-points, further k-points of its own for the field's response): 13 s on 16 vCPUs (Intel Xeon).", "pydefect, finite-size charge corrections, 62 runs: 1 to 9 s each on 4 vCPUs (AMD EPYC), summing to 2.8 min.", "Its runs, timed or not, include those on the perfect crystal, and any on an element, but not those behind its hull of competing phases."]}}